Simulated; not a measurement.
{"formula": "CuGaTeS", "space_group": "Cc", "property": "point defect", "of": {"defect": "Ga vacancy"}, "method": {"name": "r²SCAN supercell at one k-point, searched from several starting structures in PBEsol, corrected for its size, and set against HSE06's band edges", "program": "VASP 6.6.1, with our DFT code for the band edges and the permittivity, and pydefect 0.10.1 for the correction"}, "notes": ["Charges from +1 to −3 were calculated, in a supercell of 48 atoms whose images lie 10.6 Å apart. There, at one mean-value k-point, away from Γ, VASP relaxed 33 defect structures with PBEsol, and then, with r²SCAN, the best at each charge that the defect held. A relaxation stops, often at its first step in the second functional, once it is predicted to gain under 4 meV more in the first or 8 meV in the second, and that gain is counted. One that runs out of steps may have up to 50 meV left. The size correction (after Kumagai and Oba) uses a static permittivity of 11.8 to 12.9 by axis.", "At a charge of −1 or above, the vacancy's holes can bond the anions around it in many ways. So further starting structures brought those anions together, or moved one towards the empty site. The most promising new structures, if any, were also relaxed in r²SCAN, and count where it finds them clearly lower. A still lower one isn't ruled out.", "The remaining notes are on the crystal's structure and ground state.", "r²SCAN puts Cu's and Ag's filled d levels too high, so such a compound's gap is typically 0.6 to 1.1 eV too narrow, and can close."], "caution": "Some of these results are doubtful; see the notes after them.", "values": {"host_band_gap_eV": 1.62, "stable_charges": null, "transition_levels": [{"charges": "0/-1", "above_valence_band_eV": null, "below_conduction_band_eV": null}, {"charges": "-1/-2", "above_valence_band_eV": null, "below_conduction_band_eV": null}, {"charges": "-2/-3", "above_valence_band_eV": null, "below_conduction_band_eV": null}], "formation_energy_with_fermi_level_at_valence_band_top_eV": {"0": null, "-1": null, "-2": null, "-3": 3.95}, "formation_energy_with_fermi_level_in_mid_gap_eV": null, "growth_for_these_energies": {"favours_the_defect": "most", "chemical_potentials_from_elements_at_0_K_eV": {"Ga": -1.18}, "in_equilibrium_with": ["the phases into which the crystal would decompose, in its place", "elemental Te", "solid CuGaTe₂ from the Materials Project", "solid Cu₂GaTe₃ from Alexandria"]}, "opposite_growth": {"chemical_potentials_from_elements_at_0_K_eV": {"Ga": -0.41}, "in_equilibrium_with": ["the phases into which the crystal would decompose, in its place", "solid CuGaTe₂ from the Materials Project", "solid Cu₅Ga (structure by analogy)", "solid GaTe from the Materials Project"], "adds_to_formation_energy_eV": 0.77}, "unpaired_electrons": {"-1": 2, "-2": 1, "-3": 0}}, "structure": {"cell": {"a": 8.021, "b": 8.025, "c": 6.854, "beta": 124.91}, "sites": [["Cu", "4a", 0, 0.1517, 0], ["Ga", "4a", 0.0433, 0.3916, 0.4996], ["Te", "4a", 0.1456, 0.1189, 0.7502], ["S", "4a", 0.1524, 0.3752, 0.2495]], "relaxed_in": "r²SCAN", "starting_structure": "a calculated one from the Open Quantum Materials Database"}, "ground_state": {"method": "r²SCAN", "program": "our DFT code", "energy_above_hull_meV_per_atom": 40, "magnetic_order": "none"}, "notes_on_the_results": {"notes": ["Aligned by the mean electrostatic potential, HSE06's valence-band top lies 0.53 eV below r²SCAN's, and its conduction-band bottom 0.17 eV above r²SCAN's, whose gap is 0.92 eV with the supercell's settings. These values leave out spin–orbit coupling, which narrows the ground state's gap by 0.03 eV. Unless it is said below, a deep level stays put while those edges move, so its depth changes by that edge's shift.", "The level (0/−1) isn't given: a further hole may well be held like the one before it, but this method can't show how deeply. At a charge of −1 the hole has a wide orbital made of the band's own states, so that hole's energy is counted from the valence-band top, and moves with it from r²SCAN to HSE06. It isn't clear whether one of its orbitals shifts with a band edge from r²SCAN to HSE06, which leaves its formation energy and its level (−2/−3) unsettled.", "At a charge of −3, its 2 nearest S (at first 2.34 Å away) move about 0.05 Å outwards, and its 2 nearest Te (at first 2.61 Å away) move about 0.2 Å inwards. At a charge of −2, with one unpaired electron, its 2 nearest S (at first 2.34 Å away) move by under 0.05 Å on average, and its 2 nearest Te (at first 2.61 Å away) move about 0.2 Å inwards. At a charge of −1, with two unpaired electrons, its 2 nearest S (at first 2.34 Å away) move about 0.05 Å outwards, and its 2 nearest Te (at first 2.61 Å away) move about 0.2 Å inwards. At a charge of +1, one Te atom nearby moves 1.6 Å towards the site, and then has 1 S at 2.63 Å, 1 Ga at 2.83 Å and 1 Te at 2.93 Å.", "These energies put the crystal 40 meV per atom above its competing phases of other formulas, so it is taken as level with them, which narrows the chemical potentials' range or fixes them.", "The following capture's numbers are only for information, and aren't settled, since the energy of one of its two charges isn't. At a charge of −1 the defect can capture an electron from the conduction-band bottom, which frees 1.28 eV. The atoms then move, by 1.1 amu^½ Å in mass-weighted distance, and give 0.07 eV to phonons, so the emission peaks at 1.21 eV. Of that relaxation, 0.04 eV is the correction for the cell's size, mostly for the ions' polarisation beyond it. The motion and its forces are only those within the cell. They relax too little within the cell for the phonons' energy to be told from noise, but by a classical estimate the band is 0.14 eV wide at half its height at 300 K. As it came, that energy is 19 meV, for a Huang–Rhys factor of 3.6, which is only for information. The two states' parabolas cross 5.4 eV up, which is the classical barrier to capture without light. Any error in HSE06's gap passes into these energies.", "These further numbers aren't settled. By r²SCAN's own states, at +1, 0, −1, −2 and −3, (0/−1) lies 0.51 eV inside the valence band, and (+1/−1) lies 0.22 eV above the valence-band top. A carrier in a wide orbital is counted from its band edge there, and moves with it from r²SCAN to HSE06. The energy of so spread a hole depends on the cell. At its one k-point, the perfect crystal's highest filled level lies 0.25 eV below the valence-band top.", "The energy at a charge of +1 turns on whether one of its orbitals shifts with a band edge from r²SCAN to HSE06, so neither that nor its levels are settled. Whether a charge more positive than 0 is stable isn't known, since that turns on an energy that this method can't give.", "These numbers aren't settled, and are only for information. The charges that came out stable are +1, −1, −2 and −3. With the Fermi level at the valence-band top, the formation energy came out at 1.84 eV at a charge of +1, 2.25 eV or less at 0, 2.29 eV at −1 and 2.63 eV at −2. A bound isn't a run's energy, but that of the next charge with a weakly bound carrier added. Counted from the valence-band top, the runs put the level (+1/−1) at 0.22 eV, the level (−1/−2) at 0.34 eV and the level (−2/−3) at 1.32 eV. In mid-gap the formation energy came out at 1.01 eV.", "With the Fermi level less than 0.31 eV below the conduction-band bottom its energy is below zero, so it would form until it had pushed the Fermi level back.", "The size correction reaches 2.0 eV, so the energy at a charge of −3 is less sure. Each charge's spin was chosen at a k-point that splits degenerate levels, and in PBEsol unless another came close there, so a higher one may be the true one. Only the nearest neighbours are listed, so longer bonds may be left out."], "on_the_method": {"known_error": "This sort of defect wasn't checked systematically, but donors' levels deeper than 0.1 eV were 0.4 eV from measured ones on average, and anion vacancies' 0.6 eV; formation energies were 0.5 eV off for Schottky and Frenkel pairs, nearly all in halides, and a like calculation of neutral oxygen vacancies was 0.8 eV off."}}, "run_times": {"this_property": ["Our DFT code, r²SCAN single point (8 atoms, 60 k-points): 13 s on 4 vCPUs (AMD EPYC).", "Our DFT code, HSE06 single point with band energies (8 atoms, 80 k-points, bands at 4 k-points): 2.7 min on 16 vCPUs (AMD EPYC).", "Our DFT code, r²SCAN single point with band energies (8 atoms, 5×5×5 k-mesh, bands at 4 k-points): 18 s on 4 vCPUs (AMD EPYC).", "Our DFT code, r²SCAN DFPT Γ-point phonons, permittivity and Born charges with their ground state (8 atoms, 128 k-points, further k-points of its own for the field's response): 3.0 min on 16 vCPUs (AMD EPYC).", "pydefect, finite-size charge corrections, 39 runs: 2 to 3 s each on 4 vCPUs, summing to 89 s.", "Its runs, timed or not, include those on the perfect crystal, and any on an element, but not those behind its hull of competing phases."]}}